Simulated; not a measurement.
{"subject": "Diffusion of S along the Σ5 (310)[001] symmetric tilt boundary of Al (fcc)", "series": ["Solutes and the host's own atoms diffusing along the Σ5 (310)[001] symmetric tilt boundary of Al (fcc), in which the moving element changes", "Diffusion of S along grain boundaries of Al (fcc), in which the boundary changes", "Diffusion of S along the Σ5 (310)[001] symmetric tilt boundary of metals, in which the host changes"], "method": "Plane-wave PAW r²SCAN, at a cutoff of 330 eV, with no spin–orbit coupling, zero-point energy, tunnelling or entropy. The periodic cell has 176 sites and one defect, 10.2 Å from its images. Its size is fixed, as are the atoms at its second boundary, 14.3 Å away. The perfect crystal's cell has 108 sites, and meshes that are about as dense. A learned potential proposed the defect's forms and the hops between them, some of several atoms at once, within about 4.5 Å of the boundary. An optimiser of ours then relaxed on r²SCAN's forces the forms that might be lowest, and the forms and saddles of the lowest routes, aiming at 0.03 eV/Å, on 4 k-points and with a Gaussian smearing of 0.25 eV. Those runs had no spin. It passed by those of the host's hops that the potential, corrected by the case's DFT results, put about 0.3 eV or more under their route's top. Hops in which atoms pass from site to site in a ring round the cell were left out. Each relaxed hop was traced from end to end, in steps that move no atom by more than about 1 Å, so a short one may have no points but its ends and its top. No frequencies were calculated. Each energy is a single point on 19 k-points, with a search for lower electronic states, extrapolated from a smearing of 0.15 eV. There the program solves a few k-points and interpolates to the rest, and the search's trials take a coarser mesh. The other methods are such single points on r²SCAN's deciding structures, on 19 k-points, scaled to their own volume of Al: PBEsol (300 eV, lengths × 1.0048) and RPBE (300 eV, lengths × 1.0177). Lengths, charges and moments are r²SCAN's. A route is a chain of hops that carries S on without end, at least partly along the named direction, and its migration barrier is its highest point over that defect's lowest form. A guest and its vacancy or extra atom travel together, within about half the cell's width, so routes on which they part are left out. Each activation energy counts from the lowest state in its own cell, so where the boundary binds the mover it can have a higher one than the crystal and still carry more. An activation energy adds the cost of forming that defect from the lowest state of S in the same cell, with the host's atoms taken from or given to the perfect crystal.", "known_errors": "In random cases without a gap, a second search, twice as hard and on another potential, changed the easiest direction's value by 0.03 eV on average (2% of the mean value), and by over 0.1 eV in 4 of 32, and the other direction's by 0.02 eV on average (1% of the mean value), and by over 0.1 eV in 3 of 32. In tests, mostly of metals' grain boundaries, a new search in a cell of about twice the area changed the easiest direction's value by 0.15 eV on average (8% of the mean value), and by over 0.1 eV in 7 of 12, and the other direction's by 0.13 eV on average (6% of the mean value), and by over 0.1 eV in 3 of 11. One ordered boundary or interface at 0 K isn't a real one, which is more disordered and has many routes.", "lab_check": "This sort missed its lab check, of activation energies in metals. Differences between guests in one metal were off by 0.41 eV, or 148% of their measured size. Differences between metals' self-diffusion were off by 0.50 eV, or 54% of their measured size. Most guests' measurements are of the triple product, which includes segregation, and were compared with the route's top over the guest in the perfect crystal. The median of three of our higher-energy boundaries stood for a polycrystal. Each was taken in its easiest direction, though a real polycrystal needs the harder ones too.", "clean_boundary": {"method": "r²SCAN", "crystal": "fcc", "sigma": 5, "disorientation_deg": 36.87, "energy_J_m2": 0.631, "excess_volume_A": 0.43, "work_of_separation_J_m2": 1.7, "roomiest_hole_radius_A": 2.3, "roomiest_hole_radius_in_the_bulk_A": 2.0, "repeat_in_coincidence_cells": 1, "found_by": "A search of 11,416 trials on interatomic potentials, ranked by the learned PET-MAD, varied the grains' slide, the boundary's number of atoms and its repeat, at the crystal's composition. r²SCAN relaxed the lowest candidates, and this is the lowest of those that ended soundly, or the simplest that ties with it."}, "in_the_perfect_crystal": [{"defect": "S on a site", "searched": {"PET-MAD": {"starts": 5, "forms": 1}, "r²SCAN": {"forms": 1}}, "forms": [{"form": "A", "S": {"neighbours_A": {"Al": [2.37, 2.38, 2.39]}, "next_atom_beyond_those_A": 2.93, "Voronoi_volume_A3": 16.3, "from_the_nearest_Al_site_A": 0.74}, "over_the_lowest_form_eV": {"r²SCAN": 0.0}}], "lowest_form_over_the_lowest_state_of_S_here_eV": {"r²SCAN": 0.0, "PBEsol": 0.0, "RPBE": 0.0}}, {"defect": "S in place of Al, with one Al vacancy", "searched": {"PET-MAD": {"starts": 20, "forms": 7, "paths": 142}, "r²SCAN": {"forms": 3, "paths": 7}}, "forms": [{"form": "A", "S": {"neighbours_A": {"Al": [2.46, 2.46, 2.46, 2.47]}, "next_atom_beyond_those_A": 3.09, "Voronoi_volume_A3": 19.3, "from_the_nearest_Al_site_A": 1.18}, "emptiest_Al_site_before_it_was_emptied": {"neighbours_A": {"Al": [2.82, 2.82, 2.82, 2.82, 2.82, 2.82, 2.82, 2.82, 2.82, 2.82, 2.82, 2.82]}, "next_atom_beyond_those_A": 3.99, "Voronoi_volume_A3": 15.9}, "nearest_atom_to_that_site_now_A": 1.64, "S_to_that_A": 1.64, "over_the_lowest_form_eV": {"r²SCAN": 0.0}}, {"form": "B", "S": {"neighbours_A": {"Al": [2.36, 2.37, 2.42]}, "next_atom_beyond_those_A": 2.95, "Voronoi_volume_A3": 16.4, "from_the_nearest_Al_site_A": 0.76}, "emptiest_Al_site_before_it_was_emptied": {"neighbours_A": {"Al": [2.82, 2.82, 2.82, 2.82, 2.82, 2.82, 2.82, 2.82, 2.82, 2.82, 2.82, 2.82]}, "next_atom_beyond_those_A": 3.99, "Voronoi_volume_A3": 15.9}, "nearest_atom_to_that_site_now_A": 2.62, "S_to_that_A": 4.6, "over_the_lowest_form_eV": {"r²SCAN": 0.53}}], "lowest_form_over_the_lowest_state_of_S_here_eV": {"r²SCAN": 0.16, "PBEsol": 0.33, "RPBE": 0.19}, "main_hops": [{"hop": 1, "between_forms": ["A", "B"], "atoms_that_move_A": [["Al", 2.59], ["S", 1.12]], "S_at_the_top": {"neighbours_A": {"Al": [2.41, 2.43, 2.46, 2.49, 2.65]}, "next_atom_beyond_those_A": 3.15, "Voronoi_volume_A3": 17.6}, "top_over_its_two_ends_eV": {"r²SCAN": [0.74, 0.22]}, "top_over_the_lowest_form_eV": {"r²SCAN": 0.74}}], "lowest_route_in_any_direction": {"hops_in_a_repeat": 10, "repeat_A": 2.83, "highest_hop": 1, "migration_barrier_eV": {"r²SCAN": 0.74, "PBEsol": 0.6, "RPBE": 0.56}}}, {"defect": "S as an interstitial, or on a site beside an interstitial Al atom", "searched": {"PET-MAD": {"starts": 63, "forms": 5, "paths": 233}, "r²SCAN": {"forms": 1, "paths": 5, "further_tops_looked_at": 6}}, "forms": [{"form": "A", "S": {"neighbours_A": {"Al": [2.2, 2.2, 2.2, 2.2]}, "next_atom_beyond_those_A": 3.33, "Voronoi_volume_A3": 14.2, "from_the_nearest_Al_site_A": 1.73}, "over_the_lowest_form_eV": {"r²SCAN": 0.0}}], "lowest_form_over_the_lowest_state_of_S_here_eV": {"r²SCAN": 1.22, "PBEsol": 1.06, "RPBE": 0.97}, "main_hops": [{"hop": 1, "between_forms": ["A", "A"], "atoms_that_move_A": [["S", 1.99]], "S_at_the_top": {"neighbours_A": {"Al": [2.19, 2.2, 2.37, 2.38]}, "next_atom_beyond_those_A": 2.73, "Voronoi_volume_A3": 13.3}, "top_over_its_two_ends_eV": {"r²SCAN": [0.37, 0.37]}, "top_over_the_lowest_form_eV": {"r²SCAN": 0.37}}], "lowest_route_in_any_direction": {"hops_in_a_repeat": 2, "repeat_A": 2.83, "highest_hop": 1, "migration_barrier_eV": {"r²SCAN": 0.37, "PBEsol": 0.28, "RPBE": 0.31}}}], "at_the_boundary": [{"defect": "S on a site", "searched": {"PET-MAD": {"starts": 24, "forms": 10}, "r²SCAN": {"forms": 3}}, "forms": [{"form": "A", "S": {"height_A": 0.98, "neighbours_A": {"Al": [2.32, 2.39, 2.44, 2.46]}, "next_atom_beyond_those_A": 3.13, "Voronoi_volume_A3": 18.3, "from_the_nearest_Al_site_A": 1.19}, "over_the_lowest_form_eV": {"r²SCAN": 0.0}}], "lowest_form_over_the_lowest_state_of_S_here_eV": {"r²SCAN": 0.0, "PBEsol": 0.0, "RPBE": 0.0}}, {"defect": "S in place of Al, with one Al vacancy", "searched": {"PET-MAD": {"starts": 175, "forms": 190, "paths": 879}, "r²SCAN": {"forms": 23, "paths": 18, "further_tops_looked_at": 23}}, "forms": [{"form": "A", "S": {"height_A": 1.0, "neighbours_A": {"Al": [2.33, 2.46, 2.48, 2.62]}, "next_atom_beyond_those_A": 3.09, "Voronoi_volume_A3": 20.4, "from_the_nearest_Al_site_A": 1.42}, "emptiest_Al_site_before_it_was_emptied": {"height_A": 2.37, "neighbours_A": {"Al": [2.71, 2.73, 2.81, 2.81, 2.81, 2.81, 2.85, 2.85, 2.86, 2.87, 3.18, 3.18]}, "next_atom_beyond_those_A": 3.99, "Voronoi_volume_A3": 16.6}, "nearest_atom_to_that_site_now_A": 1.86, "S_to_that_A": 1.86, "over_the_lowest_form_eV": {"r²SCAN": 0.0}}, {"form": "B", "S": {"height_A": 0.79, "neighbours_A": {"Al": [2.36, 2.39, 2.41]}, "next_atom_beyond_those_A": 3.1, "Voronoi_volume_A3": 21.6, "from_the_nearest_Al_site_A": 1.27}, "emptiest_Al_site_before_it_was_emptied": {"height_A": 1.29, "neighbours_A": {"Al": [2.57, 2.71, 2.73, 2.73, 2.77, 2.79, 2.83, 2.83, 2.97, 2.97]}, "next_atom_beyond_those_A": 3.87, "Voronoi_volume_A3": 16.9}, "nearest_atom_to_that_site_now_A": 1.76, "S_to_that_A": 1.76, "over_the_lowest_form_eV": {"r²SCAN": 0.0}}, {"form": "C", "S": {"height_A": 0.02, "neighbours_A": {"Al": [2.27, 2.58, 2.58, 2.58, 2.58]}, "next_atom_beyond_those_A": 3.48, "Voronoi_volume_A3": 18.7, "from_the_nearest_Al_site_A": 1.22}, "emptiest_Al_site_before_it_was_emptied": {"height_A": 1.29, "neighbours_A": {"Al": [2.57, 2.71, 2.73, 2.73, 2.77, 2.79, 2.83, 2.83, 2.97, 2.97]}, "next_atom_beyond_those_A": 3.87, "Voronoi_volume_A3": 16.9}, "nearest_atom_to_that_site_now_A": 1.78, "S_to_that_A": 1.78, "host_atoms_well_off_their_sites": 1, "over_the_lowest_form_eV": {"r²SCAN": 0.06}}, {"form": "D", "S": {"height_A": 0.98, "neighbours_A": {"Al": [2.3, 2.39, 2.42, 2.46]}, "next_atom_beyond_those_A": 3.02, "Voronoi_volume_A3": 18.7, "from_the_nearest_Al_site_A": 1.31}, "emptiest_Al_site_before_it_was_emptied": {"height_A": 1.29, "neighbours_A": {"Al": [2.57, 2.71, 2.73, 2.73, 2.77, 2.79, 2.83, 2.83, 2.97, 2.97]}, "next_atom_beyond_those_A": 3.87, "Voronoi_volume_A3": 16.9}, "nearest_atom_to_that_site_now_A": 2.38, "S_to_that_A": 3.05, "over_the_lowest_form_eV": {"r²SCAN": 0.22}}, {"form": "E", "S": {"height_A": 1.28, "neighbours_A": {"Al": [2.42, 2.43, 2.49, 2.55]}, "next_atom_beyond_those_A": 3.18, "Voronoi_volume_A3": 19.7, "from_the_nearest_Al_site_A": 1.11}, "emptiest_Al_site_before_it_was_emptied": {"height_A": 1.79, "neighbours_A": {"Al": [2.74, 2.74, 2.8, 2.81, 2.81, 2.83, 2.83, 2.85, 2.85, 2.85, 3.15]}, "next_atom_beyond_those_A": 3.59, "Voronoi_volume_A3": 17.2}, "nearest_atom_to_that_site_now_A": 1.78, "S_to_that_A": 1.78, "over_the_lowest_form_eV": {"r²SCAN": 0.43}}, {"form": "F", "S": {"height_A": 0.0, "neighbours_A": {"Al": [2.51, 2.52, 2.52, 2.52]}, "next_atom_beyond_those_A": 3.19, "Voronoi_volume_A3": 19.9, "from_the_nearest_Al_site_A": 0.79}, "emptiest_Al_site_before_it_was_emptied": {"height_A": 1.29, "neighbours_A": {"Al": [2.57, 2.71, 2.73, 2.73, 2.77, 2.79, 2.83, 2.83, 2.97, 2.97]}, "next_atom_beyond_those_A": 3.87, "Voronoi_volume_A3": 16.9}, "nearest_atom_to_that_site_now_A": 2.26, "S_to_that_A": 5.83, "over_the_lowest_form_eV": {"r²SCAN": 0.53}}, {"form": "G", "S": {"height_A": 0.02, "neighbours_A": {"Al": [2.5, 2.5, 2.54, 2.55]}, "next_atom_beyond_those_A": 3.15, "Voronoi_volume_A3": 20.0, "from_the_nearest_Al_site_A": 0.83}, "emptiest_Al_site_before_it_was_emptied": {"height_A": 1.79, "neighbours_A": {"Al": [2.74, 2.74, 2.8, 2.81, 2.81, 2.83, 2.83, 2.85, 2.85, 2.85, 3.15]}, "next_atom_beyond_those_A": 3.59, "Voronoi_volume_A3": 17.2}, "nearest_atom_to_that_site_now_A": 2.66, "S_to_that_A": 5.22, "over_the_lowest_form_eV": {"r²SCAN": 0.58}}], "lowest_form_over_the_lowest_state_of_S_here_eV": {"r²SCAN": 0.24, "PBEsol": 0.36, "RPBE": 0.25}, "main_hops": [{"hop": 1, "between_forms": ["D", "D"], "atoms_that_move_A": [["S", 1.91]], "S_at_the_top": {"height_A": 0.74, "neighbours_A": {"Al": [2.28, 2.36, 2.61, 2.66, 2.73]}, "next_atom_beyond_those_A": 3.37, "Voronoi_volume_A3": 19.0}, "top_over_its_two_ends_eV": {"r²SCAN": [0.18, 0.18]}, "top_over_the_lowest_form_eV": {"r²SCAN": 0.4}}, {"hop": 2, "between_forms": ["one that isn't listed", "one that isn't listed"], "atoms_that_move_A": [["Al", 1.95]], "Al_at_the_top": {"height_A": 0.72, "neighbours_A": {"S": [2.37], "Al": [2.67, 2.69, 2.78, 2.99, 3.12]}, "next_atom_beyond_those_A": 3.32, "Voronoi_volume_A3": 21.8}, "top_over_the_lowest_form_eV": {"r²SCAN": 0.45}}, {"hop": 3, "between_forms": ["D", "B"], "atoms_that_move_A": [["Al", 3.41]], "Al_at_the_top": {"height_A": 0.61, "neighbours_A": {"S": [2.33], "Al": [2.5, 2.54, 2.77, 2.86, 2.88]}, "next_atom_beyond_those_A": 3.23, "Voronoi_volume_A3": 19.3}, "top_over_its_two_ends_eV": {"r²SCAN": [0.34, 0.56]}, "top_over_the_lowest_form_eV": {"r²SCAN": 0.56}}, {"hop": 4, "between_forms": ["one that isn't listed", "one that isn't listed"], "atoms_that_move_A": [["Al", 1.92], ["S", 1.27]], "S_at_the_top": {"height_A": 0.87, "neighbours_A": {"Al": [2.34, 2.4, 2.47, 2.62]}, "next_atom_beyond_those_A": 3.15, "Voronoi_volume_A3": 20.1}, "top_over_the_lowest_form_eV": {"r²SCAN": 0.76}}, {"hop": 5, "between_forms": ["one that isn't listed", "one that isn't listed"], "atoms_that_move_A": [["Al", 2.48]], "Al_at_the_top": {"height_A": 0.75, "neighbours_A": {"Al": [2.54, 2.56, 2.58]}, "next_atom_beyond_those_A": 2.92, "Voronoi_volume_A3": 20.0}, "top_over_the_lowest_form_eV": {"r²SCAN": 0.79}}, {"hop": 6, "between_forms": ["E", "C"], "atoms_that_move_A": [["Al", 2.43], ["S", 1.71], ["Al", 1.7]], "S_at_the_top": {"height_A": 1.19, "neighbours_A": {"Al": [2.3, 2.4, 2.62, 2.7, 2.7]}, "next_atom_beyond_those_A": 3.29, "Voronoi_volume_A3": 18.1}, "top_over_its_two_ends_eV": {"r²SCAN": [0.42, 0.79]}, "top_over_the_lowest_form_eV": {"r²SCAN": 0.85}}, {"hop": 7, "between_forms": ["F", "G"], "atoms_that_move_A": [["Al", 2.82]], "Al_at_the_top": {"height_A": 1.2, "neighbours_A": {"Al": [2.61, 2.65, 2.74, 2.91, 3.01, 3.04, 3.05, 3.22]}, "next_atom_beyond_those_A": 3.36, "Voronoi_volume_A3": 21.0}, "top_over_its_two_ends_eV": {"r²SCAN": [0.36, 0.3]}, "top_over_the_lowest_form_eV": {"r²SCAN": 0.89}}], "lowest_route_along_[001]": {"hops_in_a_repeat": 9, "repeat_A": {"[001]": 3.99, "[1-30]": 0.0}, "highest_hop": 3, "migration_barrier_eV": {"r²SCAN": 0.56, "PBEsol": 0.51, "RPBE": 0.48}}, "lowest_route_along_[1-30]": {"hops_in_a_repeat": 16, "repeat_A": {"[001]": 0.0, "[1-30]": 6.32}, "highest_hop": 7, "migration_barrier_eV": {"r²SCAN": 0.89, "PBEsol": 0.69, "RPBE": 0.69}}}, {"defect": "S as an interstitial, or on a site beside an interstitial Al atom", "searched": {"PET-MAD": {"starts": 139, "forms": 61, "paths": 869}, "r²SCAN": {"forms": 16, "paths": 20, "further_tops_looked_at": 84}}, "forms": [{"form": "A", "S": {"height_A": 0.96, "neighbours_A": {"Al": [2.32, 2.37, 2.43, 2.52]}, "next_atom_beyond_those_A": 3.07, "Voronoi_volume_A3": 17.7, "from_the_nearest_Al_site_A": 1.26}, "Al_atom_farthest_off_a_site": {"height_A": 0.38, "neighbours_A": {"Al": [2.54, 2.6, 2.63, 2.68, 2.74, 2.76, 2.77, 2.87, 2.9], "S": [3.07]}, "next_atom_beyond_those_A": 3.62, "Voronoi_volume_A3": 16.0, "from_the_nearest_Al_site_A": 2.1}, "S_to_that_A": 3.07, "host_atoms_well_off_their_sites": 1, "over_the_lowest_form_eV": {"r²SCAN": 0.0}}, {"form": "B", "S": {"height_A": 1.09, "neighbours_A": {"Al": [2.34, 2.37, 2.38, 2.4]}, "next_atom_beyond_those_A": 2.9, "Voronoi_volume_A3": 16.8, "from_the_nearest_Al_site_A": 1.38}, "host_atoms_well_off_their_sites": 1, "over_the_lowest_form_eV": {"r²SCAN": 0.1}}, {"form": "C", "S": {"height_A": 0.03, "neighbours_A": {"Al": [2.41, 2.42, 2.42, 2.43, 2.47]}, "next_atom_beyond_those_A": 3.27, "Voronoi_volume_A3": 16.4, "from_the_nearest_Al_site_A": 1.21}, "host_atoms_well_off_their_sites": 1, "over_the_lowest_form_eV": {"r²SCAN": 0.3}}, {"form": "D", "S": {"height_A": 0.02, "neighbours_A": {"Al": [2.34, 2.4, 2.41, 2.46]}, "next_atom_beyond_those_A": 2.89, "Voronoi_volume_A3": 16.5, "from_the_nearest_Al_site_A": 1.03}, "Al_atom_farthest_off_a_site": {"height_A": 0.02, "neighbours_A": {"Al": [2.6, 2.6, 2.62, 2.62, 2.66, 2.68, 2.69, 2.95, 3.05, 3.07, 3.14]}, "next_atom_beyond_those_A": 4.09, "Voronoi_volume_A3": 15.6, "from_the_nearest_Al_site_A": 1.9}, "S_to_that_A": 4.62, "host_atoms_well_off_their_sites": 2, "over_the_lowest_form_eV": {"r²SCAN": 0.49}}, {"form": "E", "S": {"height_A": 0.02, "neighbours_A": {"Al": [2.4, 2.4, 2.41, 2.44, 2.56]}, "next_atom_beyond_those_A": 3.2, "Voronoi_volume_A3": 16.3, "from_the_nearest_Al_site_A": 0.94}, "Al_atom_farthest_off_a_site": {"height_A": 0.03, "neighbours_A": {"Al": [2.6, 2.61, 2.61, 2.63, 2.68, 2.71, 2.79, 3.03, 3.05, 3.1, 3.11]}, "next_atom_beyond_those_A": 4.06, "Voronoi_volume_A3": 16.4, "from_the_nearest_Al_site_A": 1.83}, "S_to_that_A": 5.3, "host_atoms_well_off_their_sites": 2, "over_the_lowest_form_eV": {"r²SCAN": 0.56}}, {"form": "F", "S": {"height_A": 1.01, "neighbours_A": {"Al": [2.32, 2.35, 2.47, 2.49, 2.59]}, "next_atom_beyond_those_A": 3.2, "Voronoi_volume_A3": 16.5, "from_the_nearest_Al_site_A": 1.14}, "Al_atom_farthest_off_a_site": {"height_A": 0.13, "neighbours_A": {"S": [2.32], "Al": [2.52, 2.63, 2.71, 2.72, 2.72, 2.73, 2.79, 3.0]}, "next_atom_beyond_those_A": 3.24, "Voronoi_volume_A3": 15.7, "from_the_nearest_Al_site_A": 2.2}, "S_to_that_A": 2.32, "host_atoms_well_off_their_sites": 2, "over_the_lowest_form_eV": {"r²SCAN": 0.58}}], "lowest_form_over_the_lowest_state_of_S_here_eV": {"r²SCAN": 0.23, "PBEsol": 0.12, "RPBE": 0.14}, "main_hops": [{"hop": 1, "between_forms": ["F", "F"], "atoms_that_move_A": [["S", 0.95]], "S_at_the_top": {"height_A": 0.72, "neighbours_A": {"Al": [2.34, 2.35, 2.35]}, "next_atom_beyond_those_A": 2.64, "Voronoi_volume_A3": 16.8}, "top_over_its_two_ends_eV": {"r²SCAN": [0.02, 0.02]}, "top_over_the_lowest_form_eV": {"r²SCAN": 0.59}}, {"hop": 2, "between_forms": ["F", "A"], "atoms_that_move_A": [["Al", 2.14]], "Al_at_the_top": {"height_A": 0.61, "neighbours_A": {"S": [2.5], "Al": [2.62, 2.63, 2.74, 2.77, 2.77, 2.99, 3.05]}, "next_atom_beyond_those_A": 3.26, "Voronoi_volume_A3": 17.6}, "top_over_its_two_ends_eV": {"r²SCAN": [0.04, 0.62]}, "top_over_the_lowest_form_eV": {"r²SCAN": 0.62}}, {"hop": 3, "between_forms": ["one that isn't listed", "E"], "atoms_that_move_A": [["Al", 1.73], ["Al", 0.91]], "Al_at_the_top": {"height_A": 0.05, "neighbours_A": {"Al": [2.6, 2.61, 2.63, 2.66, 2.69, 2.98, 3.05, 3.06, 3.06]}, "next_atom_beyond_those_A": 3.53, "Voronoi_volume_A3": 18.0}, "top_over_the_lowest_form_eV": {"r²SCAN": 0.62}}, {"hop": 4, "between_forms": ["D", "C"], "atoms_that_move_A": [["Al", 1.86], ["Al", 1.75], ["S", 1.13], ["Al", 0.97]], "S_at_the_top": {"height_A": 0.0, "neighbours_A": {"Al": [2.33, 2.35, 2.38, 2.39]}, "next_atom_beyond_those_A": 2.89, "Voronoi_volume_A3": 16.1}, "top_over_its_two_ends_eV": {"r²SCAN": [0.14, 0.33]}, "top_over_the_lowest_form_eV": {"r²SCAN": 0.63}}, {"hop": 5, "between_forms": ["C", "A"], "atoms_that_move_A": [["S", 2.65], ["Al", 1.94], ["Al", 1.59]], "S_at_the_top": {"height_A": 1.15, "neighbours_A": {"Al": [2.28, 2.28, 2.35, 2.4]}, "next_atom_beyond_those_A": 2.8, "Voronoi_volume_A3": 14.9}, "top_over_its_two_ends_eV": {"r²SCAN": [0.34, 0.64]}, "top_over_the_lowest_form_eV": {"r²SCAN": 0.64}}, {"hop": 6, "between_forms": ["E", "D"], "atoms_that_move_A": [["S", 1.26]], "S_at_the_top": {"height_A": 0.0, "neighbours_A": {"Al": [2.34, 2.35, 2.48, 2.76, 2.76, 2.79]}, "next_atom_beyond_those_A": 3.14, "Voronoi_volume_A3": 16.4}, "top_over_its_two_ends_eV": {"r²SCAN": [0.1, 0.17]}, "top_over_the_lowest_form_eV": {"r²SCAN": 0.66}}], "lowest_route_along_[001]": {"hops_in_a_repeat": 5, "repeat_A": {"[001]": 3.99, "[1-30]": 0.0}, "highest_hop": 5, "migration_barrier_eV": {"r²SCAN": 0.64, "PBEsol": 0.5, "RPBE": 0.53}}, "lowest_route_along_[1-30]": {"hops_in_a_repeat": 5, "repeat_A": {"[001]": 0.0, "[1-30]": 6.32}, "highest_hop": 6, "migration_barrier_eV": {"r²SCAN": 0.66, "PBEsol": 0.52, "RPBE": 0.55}}}], "result": {"in the perfect crystal": {"carried_in_r²SCAN_by": "S in place of Al, with one Al vacancy", "activation_energy_eV": {"r²SCAN": 0.9, "PBEsol": 0.93, "RPBE": 0.76}}, "along [001]": {"carried_in_r²SCAN_by": "S in place of Al, with one Al vacancy", "activation_energy_eV": {"r²SCAN": 0.8, "PBEsol": 0.62, "RPBE": 0.67}}, "along [1-30]": {"carried_in_r²SCAN_by": "S as an interstitial, or on a site beside an interstitial Al atom", "activation_energy_eV": {"r²SCAN": 0.89, "PBEsol": 0.64, "RPBE": 0.69}}, "segregation_energy_eV_negative_if_bound": {"r²SCAN": -1.08, "PBEsol": -0.7, "RPBE": -0.75}, "easiest_top_over_the_lowest_state_in_the_perfect_crystal_eV": {"r²SCAN": -0.28, "PBEsol": -0.09, "RPBE": -0.08}, "easiest_direction_less_the_perfect_crystal_eV": {"r²SCAN": -0.11, "PBEsol": -0.32, "RPBE": -0.09}, "agreement": "The methods agree on the sign. In r²SCAN, PBEsol and RPBE the activation energy is lower along the boundary. They span 0.23 eV, or 72% of the largest.", "with_the_segregation_energy_counted": {"about": "That difference plus the segregation energy is the change in the activation energy of the flux of S, while it's dilute and in equilibrium with the perfect crystal. A strongly bound one soon fills its sites, and then gains less.", "easiest_direction_less_the_perfect_crystal_eV": {"r²SCAN": -1.18, "PBEsol": -1.02, "RPBE": -0.84}, "agreement": "The methods agree on the sign. In r²SCAN, PBEsol and RPBE that flux has a lower activation energy along the boundary. They span 0.34 eV, or 29% of the largest."}, "log10_rates": {"about": "The common logarithm of (kT/h) exp(−E/kT), per second, with that activation energy as E. The prefactor is assumed, and entropies and correlation are left out, so it may be off by a few powers of ten.", "at_100_C": {"easiest direction": {"r²SCAN": 2.1, "PBEsol": 4.5, "RPBE": 3.8, "spread": 2.4}, "perfect crystal": {"r²SCAN": 0.7, "PBEsol": 0.3, "RPBE": 2.6, "spread": 2.3}}, "at_400_C": {"easiest direction": {"r²SCAN": 7.2, "PBEsol": 8.5, "RPBE": 8.1, "spread": 1.3}, "perfect crystal": {"r²SCAN": 6.4, "PBEsol": 6.2, "RPBE": 7.5, "spread": 1.3}}}}, "structures": {"of": "S in place of Al, with one Al vacancy, at the boundary, relaxed in r²SCAN", "cell_A": [[7.9893, 6.3161, 0.0], [-7.9893, 6.3161, 0.0], [0.0, 0.0, 28.652]], "boundary_at_z_A": 14.33, "symbols": "Al Al Al Al Al Al Al Al Al Al Al Al Al Al Al Al Al Al Al Al Al Al Al Al Al Al Al Al Al Al Al Al Al Al Al Al Al Al Al Al Al Al Al Al Al Al Al Al Al Al Al Al Al Al Al Al Al Al Al Al Al Al Al Al Al Al Al Al Al Al Al Al Al Al Al Al Al Al Al Al Al Al Al Al Al Al Al Al Al Al Al Al Al Al Al Al Al Al Al Al Al Al Al Al Al Al Al Al Al Al Al Al Al Al Al Al Al Al Al Al Al Al Al Al Al Al Al Al Al Al Al Al Al Al Al Al Al Al Al Al Al Al Al Al Al Al Al Al Al Al Al Al Al Al Al Al Al Al Al Al Al Al Al Al Al Al Al Al Al Al Al Al Al Al S", "lowest_form_A": [[-1.0, 7.19, 0.0], [-3.0, 9.24, 0.0], [-3.0, 11.72, 1.29], [-1.0, 9.78, 1.79], [-1.0, 9.78, 26.86], [-3.0, 11.72, 27.37], [3.0, 0.87, 0.0], [1.0, 2.93, 0.0], [1.0, 5.41, 1.29], [3.0, 3.46, 1.79], [3.0, 3.46, 26.86], [1.0, 5.41, 27.37], [3.0, 7.19, 0.0], [1.0, 9.24, 0.0], [1.0, 11.72, 1.29], [3.0, 9.78, 1.79], [3.0, 9.78, 26.86], [1.0, 11.72, 27.37], [6.99, 7.19, 0.0], [4.99, 9.24, 0.0], [4.99, 11.72, 1.29], [6.99, 9.78, 1.79], [6.99, 9.78, 26.86], [4.99, 11.72, 27.37], [-3.0, 7.89, 2.38], [-1.0, 12.34, 3.04], [-3.0, 10.41, 3.73], [-1.0, 8.53, 4.3], [-2.99, 6.64, 4.95], [-0.99, 11.06, 5.58], [-2.99, 9.15, 6.23], [-0.99, 7.26, 6.84], [-3.0, 11.68, 7.49], [-0.99, 9.78, 8.12], [-2.99, 7.88, 8.75], [-1.0, 12.28, 9.41], [-2.97, 10.43, 10.07], [-0.99, 8.58, 10.63], [-3.0, 6.59, 11.3], [-3.02, 9.09, 12.51], [-0.99, 7.24, 13.03], [-3.29, 11.67, 14.68], [-0.98, 9.82, 14.21], [-0.96, 7.25, 15.6], [-2.94, 9.2, 16.09], [-0.96, 11.07, 16.7], [-2.94, 6.6, 17.37], [-0.98, 8.54, 18.04], [-2.98, 10.42, 18.61], [-0.98, 12.3, 19.24], [-2.98, 7.88, 19.9], [-0.98, 9.79, 20.53], [-2.98, 11.68, 21.15], [-0.98, 7.26, 21.8], [-2.98, 9.15, 22.43], [-0.99, 11.06, 23.06], [-2.99, 6.64, 23.7], [-0.99, 8.52, 24.35], [-2.99, 10.41, 24.93], [-0.99, 12.34, 25.61], [-2.99, 7.88, 26.27], [1.0, 1.57, 2.38], [2.99, 6.02, 3.04], [1.0, 4.1, 3.72], [3.0, 2.21, 4.3], [1.0, 0.32, 4.96], [3.0, 4.74, 5.59], [1.0, 2.84, 6.23], [3.0, 0.94, 6.85], [1.01, 5.36, 7.5], [3.01, 3.47, 8.13], [1.0, 1.57, 8.72], [3.02, 5.99, 9.39], [1.01, 4.1, 10.03], [3.0, 2.2, 10.59], [0.97, 0.3, 11.25], [3.0, 4.73, 11.96], [0.98, 2.8, 12.52], [2.92, 0.86, 13.05], [1.0, 5.42, 14.34], [2.96, 3.32, 14.31], [3.1, 0.93, 15.63], [0.99, 2.81, 16.1], [2.94, 4.71, 16.75], [1.02, 0.29, 17.31], [3.02, 2.21, 18.05], [1.0, 4.09, 18.63], [3.02, 5.99, 19.26], [1.02, 1.56, 19.89], [3.01, 3.47, 20.54], [1.02, 5.36, 21.16], [3.01, 0.94, 21.81], [1.01, 2.84, 22.43], [3.01, 4.74, 23.07], [1.01, 0.32, 23.7], [3.0, 2.21, 24.35], [1.01, 4.09, 24.93], [3.0, 6.02, 25.61], [1.0, 1.57, 26.27], [1.0, 7.89, 2.39], [3.0, 12.34, 3.05], [1.0, 10.41, 3.73], [3.0, 8.52, 4.31], [1.0, 6.64, 4.95], [3.0, 11.06, 5.59], [1.0, 9.15, 6.22], [3.0, 7.26, 6.84], [1.0, 11.68, 7.5], [2.98, 9.78, 8.12], [1.0, 7.88, 8.75], [3.0, 12.3, 9.38], [0.98, 10.43, 10.07], [3.01, 8.52, 10.58], [1.0, 6.6, 11.28], [3.0, 11.03, 11.95], [1.03, 9.18, 12.54], [2.99, 7.21, 13.03], [1.26, 11.66, 14.64], [3.08, 9.65, 14.33], [2.96, 7.23, 15.63], [1.0, 9.17, 16.11], [3.07, 11.04, 16.72], [1.0, 6.6, 17.38], [3.02, 8.52, 18.04], [1.03, 10.42, 18.62], [3.01, 12.3, 19.26], [1.02, 7.88, 19.9], [3.02, 9.78, 20.54], [1.02, 11.68, 21.16], [3.01, 7.26, 21.8], [1.01, 9.16, 22.43], [3.0, 11.06, 23.07], [1.01, 6.64, 23.69], [3.0, 8.52, 24.35], [1.01, 10.41, 24.92], [3.0, 12.34, 25.61], [1.0, 7.89, 26.27], [4.99, 7.88, 2.38], [6.99, 12.34, 3.04], [5.0, 10.41, 3.73], [6.99, 8.52, 4.31], [4.99, 6.64, 4.96], [6.99, 11.06, 5.59], [4.99, 9.15, 6.23], [6.99, 7.25, 6.86], [4.99, 11.68, 7.49], [7.0, 9.78, 8.13], [5.0, 7.88, 8.76], [6.99, 12.32, 9.38], [5.0, 10.42, 10.02], [7.0, 8.5, 10.66], [5.11, 6.58, 11.38], [7.0, 11.05, 11.94], [5.02, 9.15, 12.5], [5.0, 11.76, 14.32], [7.01, 9.73, 14.3], [7.06, 7.21, 15.34], [5.05, 9.12, 16.09], [7.02, 11.06, 16.67], [5.05, 6.6, 17.28], [7.02, 8.5, 18.0], [5.03, 10.41, 18.62], [7.01, 12.3, 19.28], [5.02, 7.87, 19.89], [7.0, 9.77, 20.53], [5.01, 11.68, 21.16], [7.0, 7.26, 21.8], [5.0, 9.16, 22.43], [7.0, 11.06, 23.06], [5.0, 6.64, 23.7], [7.0, 8.52, 24.34], [5.0, 10.41, 24.92], [6.99, 12.34, 25.61], [4.99, 7.89, 26.27], [-1.48, 12.23, 13.32]], "top_of_the_easiest_route_A": [[-1.0, 7.19, 0.0], [-3.0, 9.24, 0.0], [-3.0, 11.72, 1.29], [-1.0, 9.78, 1.79], [-1.0, 9.78, 26.86], [-3.0, 11.72, 27.37], [3.0, 0.87, 0.0], [1.0, 2.93, 0.0], [1.0, 5.41, 1.29], [3.0, 3.46, 1.79], [3.0, 3.46, 26.86], [1.0, 5.41, 27.37], [3.0, 7.19, 0.0], [1.0, 9.24, 0.0], [1.0, 11.72, 1.29], [3.0, 9.78, 1.79], [3.0, 9.78, 26.86], [1.0, 11.72, 27.37], [6.99, 7.19, 0.0], [4.99, 9.24, 0.0], [4.99, 11.72, 1.29], [6.99, 9.78, 1.79], [6.99, 9.78, 26.86], [4.99, 11.72, 27.37], [-3.0, 7.88, 2.38], [-1.0, 12.33, 3.04], [-3.0, 10.4, 3.72], [-1.0, 8.52, 4.3], [-2.99, 6.62, 4.95], [-0.99, 11.04, 5.59], [-2.99, 9.14, 6.22], [-0.99, 7.24, 6.83], [-2.99, 11.66, 7.49], [-0.98, 9.75, 8.12], [-2.97, 7.87, 8.73], [-0.98, 12.26, 9.38], [-2.98, 10.4, 10.01], [-0.98, 8.47, 10.68], [-2.93, 6.64, 11.27], [-0.99, 11.01, 11.94], [-2.98, 9.17, 12.49], [-2.97, 11.79, 14.42], [-1.03, 9.68, 14.29], [-0.86, 7.4, 15.68], [-2.99, 9.17, 16.11], [-0.99, 11.08, 16.68], [-3.0, 6.66, 17.32], [-0.98, 8.59, 18.09], [-2.98, 10.44, 18.63], [-0.98, 12.33, 19.26], [-2.99, 7.9, 19.89], [-0.99, 9.82, 20.55], [-2.98, 11.7, 21.16], [-0.99, 7.28, 21.8], [-2.99, 9.17, 22.43], [-0.99, 11.07, 23.07], [-2.99, 6.65, 23.7], [-1.0, 8.54, 24.35], [-2.99, 10.42, 24.93], [-1.0, 12.34, 25.61], [-2.99, 7.89, 26.27], [1.0, 1.57, 2.38], [3.0, 6.02, 3.04], [1.0, 4.08, 3.73], [3.0, 2.19, 4.3], [1.0, 0.31, 4.95], [3.0, 4.72, 5.58], [1.0, 2.82, 6.22], [3.0, 0.91, 6.84], [1.01, 5.33, 7.48], [3.01, 3.43, 8.11], [1.03, 1.52, 8.75], [2.98, 5.97, 9.39], [1.05, 4.06, 10.0], [3.01, 2.16, 10.65], [1.04, 0.27, 11.34], [2.99, 4.7, 11.93], [1.06, 2.75, 12.55], [2.96, 0.92, 15.39], [1.11, 5.41, 14.51], [3.05, 3.42, 14.31], [1.02, 2.87, 16.09], [3.03, 4.76, 16.7], [1.02, 0.32, 17.34], [2.99, 2.22, 18.01], [1.01, 4.13, 18.62], [3.02, 6.01, 19.28], [1.01, 1.59, 19.9], [3.01, 3.48, 20.53], [1.01, 5.38, 21.16], [3.0, 0.96, 21.8], [1.01, 2.86, 22.43], [3.0, 4.76, 23.06], [1.0, 0.33, 23.7], [3.0, 2.22, 24.35], [1.0, 4.1, 24.93], [3.0, 6.02, 25.61], [1.0, 1.58, 26.27], [1.0, 7.89, 2.38], [2.99, 12.33, 3.04], [1.0, 10.4, 3.72], [3.0, 8.52, 4.3], [1.0, 6.62, 4.95], [3.0, 11.04, 5.58], [1.0, 9.13, 6.22], [3.0, 7.23, 6.85], [1.01, 11.65, 7.5], [3.0, 9.76, 8.12], [1.0, 7.85, 8.75], [3.02, 12.29, 9.43], [0.99, 10.38, 10.03], [2.98, 8.48, 10.6], [0.91, 6.58, 11.37], [2.94, 11.01, 11.97], [1.0, 9.11, 12.56], [2.97, 7.15, 13.05], [0.88, 11.69, 14.41], [3.04, 9.66, 14.34], [3.02, 7.26, 15.64], [1.04, 9.23, 16.12], [3.02, 11.11, 16.71], [1.03, 6.62, 17.39], [3.01, 8.56, 18.06], [1.01, 10.46, 18.62], [3.01, 12.33, 19.27], [1.01, 7.91, 19.91], [3.01, 9.81, 20.54], [1.01, 11.71, 21.16], [3.0, 7.28, 21.81], [1.01, 9.18, 22.44], [3.0, 11.08, 23.07], [1.0, 6.65, 23.7], [3.0, 8.54, 24.35], [1.0, 10.42, 24.93], [3.0, 12.34, 25.61], [1.0, 7.89, 26.27], [5.0, 7.88, 2.38], [6.99, 12.33, 3.04], [4.99, 10.4, 3.72], [6.99, 8.51, 4.3], [5.0, 6.62, 4.95], [6.99, 11.04, 5.58], [4.99, 9.14, 6.22], [7.0, 7.23, 6.85], [5.0, 11.66, 7.49], [7.0, 9.75, 8.11], [4.99, 7.85, 8.74], [7.01, 12.28, 9.34], [4.97, 10.4, 10.03], [7.0, 8.45, 10.56], [4.99, 6.57, 11.28], [7.05, 10.89, 11.74], [4.98, 9.07, 12.49], [6.99, 7.17, 13.04], [6.4, 12.34, 13.72], [7.0, 9.69, 14.26], [6.99, 7.27, 15.62], [5.01, 9.21, 16.14], [7.01, 11.12, 16.64], [5.02, 6.63, 17.37], [7.01, 8.58, 18.05], [5.02, 10.46, 18.62], [7.0, 12.33, 19.26], [5.02, 7.91, 19.91], [7.0, 9.81, 20.54], [5.01, 11.7, 21.16], [7.0, 7.28, 21.81], [5.0, 9.18, 22.43], [7.0, 11.08, 23.07], [5.0, 6.65, 23.7], [7.0, 8.54, 24.35], [5.0, 10.42, 24.93], [6.99, 12.34, 25.61], [5.0, 7.89, 26.27], [-3.91, 6.18, 13.52]]}, "run_times": ["search for forms and paths on the learned potential PET-MAD, 51 runs (107 to 177 atoms): 1 to 4,724 s each on 8 vCPUs (AMD EPYC 9755).", "search for forms and paths on the learned potential PET-MAD, 3 runs (175 to 177 atoms): 70 to 13,871 s each on 16 vCPUs (AMD EPYC 9755, Intel Xeon 6975P-C).", "force constants on the learned potential PET-MAD, from which DFT's optimiser starts, 33 runs (175 to 177 atoms): 67 to 323 s each on 8 vCPUs (AMD EPYC 9755).", "r²SCAN relaxations of forms, paths and saddles in the DFT code, 44 runs (175 to 177 atoms): 7 to 283 s each on one H100.", "r²SCAN single point, with a search for lower electronic states, in the DFT code, 34 runs (107 to 177 atoms): 13 to 33 s each on one H100.", "PBEsol stresses of the perfect crystal, for its lattice, in the DFT code (1 atoms): 4 s on 16 vCPUs (AMD EPYC).", "PBEsol single point, with a search for lower electronic states, in the DFT code, 15 runs (107 to 177 atoms): 11 to 19 s each on one H100.", "RPBE stresses of the perfect crystal, for its lattice, in the DFT code (1 atoms): 4 s on 16 vCPUs (AMD EPYC).", "RPBE single point, with a search for lower electronic states, in the DFT code, 15 runs (107 to 177 atoms): 11 to 21 s each on one H100.", "PBEsol single point, with a search for lower electronic states, in the DFT code (176 atoms): 12 s on one H200.", "RPBE single point, with a search for lower electronic states, in the DFT code (176 atoms): 12 s on one H200.", "r²SCAN relaxations of forms, paths and saddles in the DFT code, 20 runs (107 to 109 atoms): 35 to 1,046 s each on 8 vCPUs (AMD EPYC 9755).", "r²SCAN single point, with a search for lower electronic states, in the DFT code (108 atoms): 129 s on 16 vCPUs (Intel Xeon).", "PBEsol single point, with a search for lower electronic states, in the DFT code (108 atoms): 39 s on 8 vCPUs (AMD EPYC).", "RPBE single point, with a search for lower electronic states, in the DFT code (108 atoms): 50 s on 8 vCPUs (AMD EPYC)."]}